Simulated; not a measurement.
{"formula": "Ba2Cu3VS6", "space_group": "C2/c", "property": "Bader charges", "method": {"name": "r²SCAN, with Bader's analysis of the density", "program": "our DFT code", "known_error": "In our tests on over 100 crystals, our DFT code's and VASP's mean charges of an element differed by 0.01 e in the median, and by about 0.3 e at most, in perchlorates, where our DFT code's match a calculation with all the electrons."}, "notes": ["Sites are numbered by element in the order of the structure's list, and are given only where an element's atoms differ by 0.05 e or more.", "A Bader charge is not an oxidation state: in a salt it's usually smaller, and in an alloy it also counts how the atoms share the space.", "Our own script averages the atoms' charges, and gives any maximum of the density on a bond between two like atoms of a non-metal or metalloid to those atoms.", "The remaining notes are on the crystal's structure and ground state.", "r²SCAN puts Cu's and Ag's filled d levels too high, so such a compound's gap is typically 0.6 to 1.1 eV too narrow, and can close."], "values": {"mean_charges_e": {"Ba": 1.55, "Cu": 0.47, "V": 1.51, "S": -1.0}, "charges_of_unlike_sites_e": {"S1": -0.89, "S2": -1.16, "S3": -0.96}, "mean_basin_volumes_Å3": {"Ba": 27.4, "Cu": 12.8, "V": 9.3, "S": 26.9}}, "structure": {"cell": {"a": 15.148, "b": 8.961, "c": 10.634, "beta": 133.05}, "sites": [["Ba", "8f", 0.1819, 0.0334, 0.0571], ["Cu", "4e", 0, 0.6651, 0.25], ["Cu", "8f", 0.0103, 0.3348, 0.508], ["V", "4e", 0, 0.3609, 0.25], ["S", "8f", 0.1139, 0.5005, 0.9812], ["S", "8f", 0.1214, 0.1871, 0.7399], ["S", "8f", 0.1209, 0.2268, 0.2554]], "relaxed_in": "r²SCAN", "starting_structure": "a calculated one from the Materials Project"}, "ground_state": {"method": "r²SCAN", "program": "our DFT code", "energy_above_hull_meV_per_atom": 23, "magnetic_order": "none"}, "run_times": {"this_property": ["Our DFT code, r²SCAN single point with Bader charges (24 atoms, 96 k-points): 29 s on 16 vCPUs (AMD EPYC)."]}}